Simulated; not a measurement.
{"formula": "CeAg2Ge2", "space_group": "I4/mmm", "property": "surface energy and work function", "of": {"face": "(0 0 1)", "termination": "half a plane of Ag, with Ge at 1.54 Å beneath it as cut"}, "method": {"name": "r²SCAN on a slab", "program": "dft", "known_error": "In our r²SCAN tests on four faces of Fe and Ni, work functions were 0.25 to 1.0 eV too low, and Fe's mean surface energy matched measurement; other magnets' are untested."}, "notes": ["The slab was started in the crystal's magnetic order, and no other was tried at the face.", "Its f electrons can settle in other orbitals than the crystal's, which isn't checked directly. In our tests that moved a metal's surface energy by about 0.1 J/m², and made an oxide's far too high.", "The surface stress is rough: in our test on one face of a metal, it went from 0.8 to 1.9 N/m with the mesh and the thickness.", "The moments are sizes, for each element's outermost atoms, however deep those lie. Each is within a sphere whose radius is about 0.4 of its atom's shortest bond, so a change in that bond at the face changes the value by that alone.", "The cut leaves half of one plane on each side, and a face that ends in a whole plane can have very different values.", "The cut breaks 21.5 Ag–Ge (2.65 Å), 21.5 Ce–Ag (3.50 Å) and 10.8 Ag–Ag (3.05 Å) bonds per nm², for the two new faces together.", "The slab is bare and stoichiometric. A learned potential (PET-OMat) chose its cut and starting positions, from which r²SCAN relaxed it. A reconstruction may have been missed, and no other thickness was tried.", "The remaining notes are on the crystal's structure and ground state.", "r²SCAN leaves the 4f electron of trivalent Ce at the Fermi level, which can make an insulator a metal. A partly filled 4f shell has several states in r²SCAN, and a calculation can end in one that is up to 0.1 eV per atom above the lowest.", "r²SCAN can give a metal moments that are too large, or that the real one lacks, and can choose the wrong order."], "caution": "Some of these results are doubtful; see the notes after them.", "values": {"surface_energy_J_per_m2": 1.04, "work_function_eV": 3.8, "tensile_surface_stress_averaged_over_directions_N_per_m": 0.0, "outer_atoms_move_out_from_slab_middle_A": {"Ag": -0.53}, "moment_within_spheres_of_topmost_atoms_μB": {"Ce": 0.99}, "their_moment_within_spheres_in_the_crystal_μB": {"Ce": 0.95}}, "structure": {"cell": {"a": 4.308, "c": 11.046}, "sites": [["Ce", "2a", 0, 0, 0], ["Ag", "4d", 0, 0.5, 0.25], ["Ge", "4e", 0, 0, 0.3897]], "relaxed_in": "r²SCAN", "starting_structure": "a measured one from the Crystallography Open Database", "slab": {"atoms": 20, "thickness_A": 11.0, "surface_cell": {"a": 6.09, "b": 6.09, "gamma": 90.0}}}, "ground_state": {"method": "r²SCAN", "program": "dft", "energy_above_hull_meV_per_atom": 0, "magnetic_order": "ferromagnetic", "kind_of_order_is_decided_in_this_method": false}, "notes_on_the_results": {"notes": ["Those differ slightly, which adds to the error of any difference between the runs, and can by itself fail a check.", "The remaining notes are on the crystal's structure and ground state.", "The magnetic order is undecided, since the lowest states are too close to rank with confidence.", "The magnetic order is in doubt, since the runs that ranked the orders may have filled the orbitals differently.", "An earlier run with moments ended about 35 meV per atom below the ground state that is given, in a state of the electrons that the final runs didn't find again. So the crystal's energy is probably too high by about that, and the differences between its magnetic orders are in doubt."]}, "run_times": {"this_property": ["The learned potential PET-OMat, first guess at the structure, which DFT may not use (5 atoms): 9 s on 4 vCPUs (AMD EPYC).", "The learned potential PET-OMat, screening and relaxations of candidate slabs, 3 runs (at most 96 atoms): from 19 s (1 face) to 2.3 min (12 faces) on 16 vCPUs, summing to 3.2 min.", "r²SCAN relaxation in a fixed cell, 2 runs (spin-polarised, cell with vacuum): 2.1 min (20 atoms, 45 k-points, 5 steps) and 4.5 min (30 atoms, 30 k-points, 6 steps) on 16 vCPUs (AMD EPYC).", "r²SCAN single point, 5 runs (spin-polarised): from 82 s (5 atoms, 2,184 k-points) to 6.1 min (30 atoms, 63 k-points, cell with vacuum) on 16 vCPUs (AMD EPYC), summing to 15 min.", "r²SCAN relaxation in a fixed cell, 4 runs (spin-polarised, cell with vacuum): from 1.7 min (10 atoms, 81 k-points, 3 steps) to 13 min (15 atoms, 81 k-points, 5 steps) on 16 vCPUs (AMD EPYC), summing to 33 min.", "r²SCAN single point, 3 runs (spin-polarised): from 2.0 min (10 atoms, 169 k-points, cell with vacuum) to 7.5 min (20 atoms, 81 k-points, cell with vacuum) on 16 vCPUs (AMD EPYC), summing to 12 min.", "r²SCAN single point, 4 runs (spin-polarised): from 4.5 min (5 atoms, 2,873 k-points) to 18 min (15 atoms, 169 k-points, cell with vacuum) on 32 vCPUs (AMD EPYC), summing to 46 min.", "r²SCAN single point, with its SCF unconverged, 4 runs (spin-polarised): from 7.3 min (10 atoms, 972 k-points) to 15 min (15 atoms, 169 k-points, cell with vacuum) on 16 vCPUs (AMD EPYC), summing to 38 min.", "Together these used 53 vCPU-hours.", "These runs were for 6 cuts of its faces together."]}}